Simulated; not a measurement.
{"formula": "BaHgS2", "space_group": "Pmc2_1", "property": "the gap in a hybrid that is tuned to an exact condition in this crystal", "method": {"name": "an optimally tuned hybrid, starting from the crystal as relaxed in r²SCAN+rVV10", "program": "Our DFT code; Quantum ESPRESSO 7.5 and the patched development version 8.0dev_s227 for the tuning; Wannier90 4.0.3", "run_in": "an optimally tuned hybrid with spin–orbit coupling", "in_general": "It is a PBE-based variant of Wing et al.'s hybrid (arXiv:2012.03278). Exact exchange has a share 1/ε∞ at long range. At short range it is tuned until removing an electron from a valence Wannier function costs its level's depth. Elements beyond Ni bring spin–orbit coupling. On 16 simple solids' measured cells, ours missed measured gaps by 0.13 eV on average, 0.4 at worst, allowing for omitted zero-point motion. Quantum ESPRESSO gives the energies, Wannier90 the function, pydefect the images' term and our DFT code the bands. Our own scripts find the share and the function's level and spread, and take spin–orbit coupling and off-mesh edges from a simpler hybrid.", "caveats": ["With r²SCAN's permittivity in place of a hybrid's, this version's gaps lay 0.1 eV under the published method's on average in 16 solids, and 0.3 eV under at most."]}, "notes": ["The crystal as relaxed in r²SCAN+rVV10 was calculated, with no atom moved, in a hybrid based on PBE whose share of exact exchange changes smoothly with the distance between electrons, from one value to another, and is half-way at 1.3 Å. That distance, set by a range parameter of 0.2 per bohr, is held fixed. Quantum ESPRESSO and Wannier90 tuned the share, and our DFT code gave the bands.", "The share at short range was tuned on a Wannier function of the topmost isolated valence bands (6 per formula unit), the one whose mean level was highest in a first trial. Its centre is at S, and its spread is 2.69 Å².", "None of the solids behind this hybrid's stated error has an element beyond Ba, so its error here may be larger."], "values": {"band_gap_by_the_optimally_tuned_hybrid_in_eV": 2.35, "excess_of_the_least_direct_gap_over_the_band_gap_by_the_optimally_tuned_hybrid_in_eV": 0.08, "tuned_share_of_exact_exchange_at_short_range_in_%": 29.8, "spread_of_the_Wannier_function_that_it's_tuned_on_in_Å²": 2.69}, "structure": {"cell": {"a": 4.218, "b": 14.363, "c": 7.337}, "sites": [["Ba", "2a", 0, 0.1015, 0], ["Ba", "2a", 0, 0.3911, 0.3221], ["Hg", "2b", 0.5, 0.142, 0.5035], ["Hg", "2b", 0.5, 0.3523, 0.8395], ["S", "2a", 0, 0.2234, 0.6155], ["S", "2b", 0.5, 0.0159, 0.2745], ["S", "2b", 0.5, 0.262, 0.1067], ["S", "2b", 0.5, 0.4688, 0.6142]], "relaxed_in": "r²SCAN+rVV10", "starting_structure": "a measured one from the Crystallography Open Database"}, "notes_on_the_results": {"notes": ["At long range the share is 16.3%, the inverse of the electronic permittivity, which by perturbation theory in r²SCAN is 6.12, the mean of the principal values 6.02, 6.13 and 6.22.", "In exact theory, taking an electron out of the highest filled level costs just that level's depth. A solid's bands are too spread out to show whether a hybrid obeys this, so it is asked of the function. In a cell of 64 atoms, with 0.27 eV added for the hole's periodic images, taking the electron out cost 0.05 eV more than the depth at a share of 27%, and 0.02 eV less than the depth at a share of 31%. A straight line through those gives the tuned share, 29.8%. An error of a tenth in the images' term would move that by 1.4 points.", "Band gap in the tuned hybrid, with spin–orbit coupling: 2.35 eV, indirect, from a point near k = (0.06, 0, 0) to the zone-boundary point k = (0, 0.5, 0). At their nearest, the two edges' k-points lie 0.24 Å⁻¹ apart. The least direct gap is 2.42 eV, at the zone-boundary point k = (0, 0.5, 0). Without the coupling the band gap is 2.38 eV. The change that the coupling makes was found on a coarser k-mesh. Here k is in the reciprocal axes of the conventional cell."]}, "run_times": {"this_calculation": ["Our DFT code, r²SCAN DFPT permittivity and Born charges with their ground state (16 atoms, 60 k-points, further k-points of its own for the field's response): 55 s on 16 vCPUs (AMD EPYC).", "pydefect, image-charge correction: 2 s on 4 vCPUs (AMD EPYC).", "Our DFT code, PBE-based global hybrid single point with band energies (16 atoms, 32 k-points, bands at 4 k-points): 2.6 min on 32 vCPUs (Intel Xeon).", "Our DFT code, PBE-based global hybrid single point with band energies (16 atoms, 8 k-points, bands at 4 k-points): 2.0 min on 16 vCPUs (AMD EPYC).", "Our DFT code, range-separated hybrid single point (16 atoms, 32 k-points): 90 s on 32 vCPUs (Intel Xeon).", "Our DFT code, range-separated hybrid single point (16 atoms, 8 k-points): 29 s on 16 vCPUs (AMD EPYC).", "Our DFT code, r²SCAN+SOC single point with band energies (16 atoms, 12 k-points, with a search for the band edges over many further k-points): 23 s on 16 vCPUs (AMD EPYC).", "Our DFT code, PBE-based global hybrid+SOC single point with band energies (16 atoms, 8 k-points, bands at 3 k-points): 5.0 min on 32 vCPUs (AMD EPYC)."]}}